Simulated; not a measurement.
{"formula": "CaLa2In3", "space_group": "P-3m1", "property": "relaxed structure and formation energy", "method": {"name": "r²SCAN", "program": "dft", "known_error": "On alloys and other crystals with few anions or none in our tests, it missed measured formation enthalpies by 0.05 eV per atom and volumes by 1.5% on average. Its competing phases and elements may have used any of our builds. Put on one zero, their energies agreed within 0.13 meV per atom in nine of ten, but about one magnetic run in fifty ended in another state."}, "notes": ["A learned potential took the relaxation's first steps, and DFT finished it. No distortion of lower symmetry was looked for, except any that an order of spins or orbitals brings, so the crystal may be unstable against one.", "The hull is built from a list of measured and predicted phases of these elements, in the same method. Most of those were relaxed by a learned potential and then loosely by DFT, which in a few left the potential's cell as it was.", "The states at the Fermi level are averaged over about 0.1 eV.", "A label such as La1 counts that element's sites, in the structure's order.", "The formation energy is relative to fcc Ca, double hcp La and tetragonal In.", "Our list of phases has no other structure of this formula, so none was compared."], "structure": {"cell": {"a": 5.54, "c": 13.655}, "sites": [["Ca", "2d", "1/3", "2/3", 0.1673], ["La", "1a", 0, 0, 0], ["La", "1b", 0, 0, 0.5], ["La", "2d", "1/3", "2/3", 0.6752], ["In", "2c", 0, 0, 0.2485], ["In", "2d", "1/3", "2/3", 0.4172], ["In", "2d", "1/3", "2/3", 0.9189]], "relaxed_in": "r²SCAN", "before_relaxation": {"source": "a calculated one from the Alexandria database", "space_group": "P-3m1", "cell": {"a": 5.543, "c": 13.668}, "sites": [["Ca", "2d", "1/3", "2/3", 0.1675], ["La", "1a", 0, 0, 0], ["La", "1b", 0, 0, 0.5], ["La", "2d", "1/3", "2/3", 0.6745], ["In", "2c", 0, 0, 0.248], ["In", "2d", "1/3", "2/3", 0.4172], ["In", "2d", "1/3", "2/3", 0.9186]]}}, "values": {"formation_energy_eV_per_atom": -0.624, "energy_above_hull_meV_per_atom": 11, "cohesive_energy_eV_per_atom": 3.48, "band_gap_eV": 0.0, "states_at_fermi_level_per_eV_per_atom": 0.58, "unenhanced_sommerfeld_coefficient_mJ_per_K2_per_mol_of_atoms": 1.36, "density_g_per_cm3": 6.06, "volume_Å3_per_atom": 30.24, "magnetic_order": "none", "dimensions_of_bonding": 3, "is_polar": false, "nearest_neighbours_Å": {"La–In": 3.33, "Ca–In": 3.38}, "neighbours": {"Ca": "8 In (3 at 3.38, 1 at 3.39 and 4 at 3.41 Å) and 6 La (3 at 3.85 and 3 at 3.93 Å)", "La1": "8 In (6 at 3.38 and 2 at 3.39 Å) and 6 Ca at 3.93 Å", "La2": "8 In (6 at 3.39 and 2 at 3.43 Å) and 6 La at 3.99 Å", "La3": "8 In at 3.33 to 3.52 Å, 3 Ca at 3.85 Å and 3 La at 3.99 Å", "In1": "5 La (3 at 3.36, 1 at 3.39 and 1 at 3.43 Å) and 3 Ca at 3.38 Å", "In2": "7 La (3 at 3.39, 3 at 3.44 and 1 at 3.52 Å) and 1 Ca at 3.41 Å", "In3": "4 La (1 at 3.33 and 3 at 3.38 Å) and 4 Ca (1 at 3.39 and 3 at 3.41 Å)"}, "shortest_distances_of_other_pairs_Å": {"In–In": 3.89}, "lowest_mixture_of_other_formulas": [{"formula": "LaIn", "space_group": "I4/mmm", "share_of_atoms": 0.667, "formation_energy_eV_per_atom": -0.66, "structure_is_from": "our own calculations"}, {"formula": "CaIn", "space_group": "I4/mmm", "share_of_atoms": 0.333, "formation_energy_eV_per_atom": -0.586, "structure_is_from": "the Materials Project"}], "energy_above_that_mixture_meV_per_atom": 11}, "notes_on_the_results": {"notes": ["The relaxed crystal is itself among the listed phases, one from Alexandria.", "No lower state came from starting with parallel or opposed spins."]}, "run_times": {"relaxation_and_ground_state": ["The learned potential PET-MAD, first guess at the structure, which DFT may not use (12 atoms): 8 s on 4 vCPUs (AMD EPYC).", "r²SCAN single point, 9 runs (12 atoms): from 9 s (144 k-points, light settings) to 22 s (144 k-points, spin-polarised, light settings) on 4 vCPUs (AMD EPYC), summing to 2.4 min.", "r²SCAN single point, 2 runs (24 atoms, 72 k-points, spin-polarised, light settings): 22 to 23 s each on 16 vCPUs (AMD EPYC).", "r²SCAN relaxation (12 atoms, 144 k-points, 5 steps): 12 s on 16 vCPUs (AMD EPYC).", "r²SCAN single point with band energies (12 atoms, 144 k-points, bands at 69 k-points): 13 s on 16 vCPUs (AMD EPYC).", "Together these used 29 vCPU-minutes."]}}